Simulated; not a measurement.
{"formula": "Ba2(OH)2IBr", "space_group": "P3m1", "property": "band gap", "method": {"name": "HSE06, without phonons or spin–orbit coupling, but for the values that name the coupling", "program": "dft", "known_error": "In our tests on crystals other than halides to which it gave 4 to 6 eV, HSE06 missed 14 measured band gaps by 0.4 eV on average, nearly always too narrow, and 28 edges of absorption by as much, either way."}, "notes": ["The change that spin–orbit coupling makes to the gap is from HSE06 made self-consistent with it."], "values": {"band_gap_eV": 4.75, "gap_type": "direct", "valence_top_at": "Γ", "conduction_bottom_at": "Γ", "least_direct_gap_eV": 4.75, "band_gap_with_spin_orbit_eV": 4.4, "least_direct_gap_with_spin_orbit_eV": 4.4}, "structure": {"cell": {"a": 4.507, "c": 11.448}, "sites": [["Ba", "1a", 0, 0, 0], ["Ba", "1b", "1/3", "2/3", 0.4772], ["O", "1c", "2/3", "1/3", 0.4219], ["O", "1c", "2/3", "1/3", 0.9444], ["H", "1c", "2/3", "1/3", 0.3374], ["H", "1c", "2/3", "1/3", 0.8599], ["I", "1a", 0, 0, 0.6893], ["Br", "1b", "1/3", "2/3", 0.1862]], "relaxed_in": "r²SCAN", "starting_structure": "a calculated one from the Open Quantum Materials Database"}, "ground_state": {"method": "r²SCAN", "program": "dft", "energy_above_hull_meV_per_atom": 29, "band_gap_eV": 4.22, "band_gap_with_spin_orbit_eV": 3.9, "magnetic_order": "none"}, "notes_on_the_results": {"notes": ["The valence bands are as high at A, to within 0.01 eV."]}, "run_times": {"this_property": ["HSE06 single point with band energies, 2 runs (8 atoms, 36 k-points): 19 s (bands at 1 k-point) and 28 s (bands at 2 k-points) on 16 vCPUs (Intel Xeon).", "HSE06+SOC single point with band energies (8 atoms, 36 k-points, bands at 1 k-point): 66 s on 16 vCPUs (Intel Xeon).", "Together these used 30 vCPU-minutes."]}}